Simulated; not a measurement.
{"formula": "BiInSe3", "space_group": "R3m", "property": "point defect", "of": {"defect": "Sn on Bi's site"}, "method": {"name": "DD-RSH-CAM supercell at one k-point, with the atoms held where r²SCAN+rVV10 left them after a search in PBEsol, and corrected for its size", "program": "VASP 6.6.1, with our DFT code for the band gap and the permittivities, our DFT code for the step to the valence-band top, and pydefect 0.10.1 for the correction", "known_error": "Seventeen donors' levels were 0.19 eV from measured ones on average, but the six deeper than 0.1 eV were 0.4 off and the worst 1.7. Any check of this hybrid's levels against measurement, here or in the notes, used r²SCAN's step from the supercell's highest filled level to the valence-band top. None was repeated with the hybrid's own step, which is used here. That step is calculated in our DFT code, and is taken to be the same in VASP."}, "notes": ["Charges from +1 to −1 were calculated, in a supercell of 50 atoms whose images lie 10.7 Å apart. There, at one mean-value k-point, away from Γ, VASP relaxed seven defect structures with PBEsol, and then, with r²SCAN+rVV10, the best at each charge that the defect held. A relaxation stops, often at its first step in the second functional, once it is predicted to gain under 4 meV more in the first or 8 meV in the second, and that gain is counted. One that runs out of steps may have up to 50 meV left. The size correction (after Kumagai and Oba) uses a static permittivity of 13 to 53 by axis.", "Only the nearest neighbours are listed, so longer bonds may be left out.", "The remaining notes are on the crystal's structure and ground state.", "The ground state's two gaps alone don't show whether spin–orbit coupling has inverted the bands.", "Without spin–orbit coupling, the gap in r²SCAN+rVV10 of a compound of Pb, Bi or Po can be far wider than the real one, as it is in PbTe and Bi₂Te₃.", "With spin–orbit coupling a gap in r²SCAN+rVV10 is usually too narrow, unless the bands are inverted, so it needn't be nearer the real one than the gap without."], "caution": "Some of these results are doubtful; see the notes after them.", "values": {"host_band_gap_eV": 1.24, "stable_charges": [1, -1], "transition_levels": [{"charges": "+1/-1", "above_valence_band_eV": 0.6, "below_conduction_band_eV": 0.64}]}, "structure": {"cell": {"a": 4.046, "c": 28.743}, "sites": [["Bi", "3a", 0, 0, 0], ["In", "3a", 0, 0, 0.2021], ["Se", "3a", 0, 0, 0.3886], ["Se", "3a", 0, 0, 0.5968], ["Se", "3a", 0, 0, 0.8232]], "relaxed_in": "r²SCAN+rVV10", "starting_structure": "a calculated one from the Materials Project"}, "ground_state": {"method": "r²SCAN+rVV10", "program": "our DFT code", "energy_above_hull_meV_per_atom": 4, "magnetic_order": "none"}, "notes_on_the_results": {"notes": ["VASP then ran DD-RSH-CAM on three of the defect's structures and on the perfect cell, with the atoms held. Those are the states that were stable in r²SCAN or might become so, and the hybrid hasn't tested any other charge. The valence-band top is the perfect cell's highest level, moved by DD-RSH-CAM's own step from its k-point to the true top, and the gap of 1.2 eV is DD-RSH-CAM's by our DFT code. These values leave out spin–orbit coupling, which narrows the ground state's gap by 0.51 eV. The step from the perfect cell's highest filled level to the valence-band top is 0.19 eV, by two DD-RSH-CAM runs in our DFT code on r²SCAN+rVV10's structures: the perfect supercell at its one k-point, and the crystal's own cell on a k-mesh. Having only one k-point shifts that level, usually downwards through the exact exchange, and counting the step from it cancels that error. DD-RSH-CAM's share of exact exchange falls from 100% at short range to 8% at long range, which is the inverse of the crystal's electronic permittivity, and is half way between at 0.4 Å.", "As the Fermi level rises through the gap, the defect's charge goes from +1 to −1. (+1/−1) lies 0.60 eV above the valence-band top and 0.64 eV below the conduction-band bottom. It takes more than one electron at once (negative U), and there the charge 0 lies 0.11 eV higher.", "Counting from the valence-band top, the study from r²SCAN+rVV10's energies, in HSE06's gap of 1.2 eV, has (+1/−1) at 0.55 eV. That puts (+1/−1) 0.67 eV below HSE06's conduction-band bottom. Not all of that study's levels are settled.", "At a charge of −1, it has 6 Se at 2.79 to 3.08 Å, where Bi had 6 Se at 2.82 to 3.08 Å. At a charge of +1, it has 6 Se at 2.70 to 2.82 Å, where Bi had 6 Se at 2.82 to 3.08 Å."]}, "run_times": {"this_property": ["Our DFT code, r²SCAN DFPT permittivity and Born charges with their ground state (5 atoms, 200 k-points, further k-points of its own for the field's response): 19 s on 16 vCPUs (AMD EPYC).", "Our DFT code, RPA@r²SCAN dielectric matrix at one q-point with its ground state (5 atoms, 4 k-points, 1,219 empty bands, 150 eV screening cutoff): 10 s on 16 vCPUs (AMD EPYC).", "Our DFT code, DD-RSH-CAM single point (5 atoms, 121 k-points): 33 s on 16 vCPUs (AMD EPYC).", "Our DFT code, DD-RSH-CAM's screened stand-in single point with band energies (5 atoms, 121 k-points, bands at 7 k-points): 99 s on 16 vCPUs (AMD EPYC).", "Our DFT code, r²SCAN single point, 2 runs (5 atoms): 8 s (100 k-points) and 16 s (392 k-points) on 4 vCPUs (AMD EPYC).", "Our DFT code, r²SCAN single point with band energies, 3 runs (5 atoms): from 7 s (144 k-points, bands at 4 k-points) to 13 s (100 k-points, bands at 33 k-points) on 4 vCPUs (AMD EPYC), summing to 32 s.", "Our DFT code, HSE06 single point with band energies (5 atoms, 121 k-points, bands at 7 k-points): 2.3 min on 16 vCPUs (AMD EPYC).", "Our DFT code, r²SCAN DFPT Γ-point phonons, permittivity and Born charges with their ground state (5 atoms, 200 k-points, further k-points of its own for the field's response): 36 s on 16 vCPUs (AMD EPYC).", "pydefect, finite-size charge corrections, 8 runs: 2 to 3 s each on 4 vCPUs (AMD EPYC), summing to 18 s.", "Our DFT code, DD-RSH-CAM single point of the perfect supercell for the step to the valence-band top (50 atoms, 1 k-point): 17 s on 16 vCPUs (Intel Xeon).", "Our DFT code, DD-RSH-CAM single point with band edges for the step to the valence-band top (5 atoms, 147 k-points): 11 s on 16 vCPUs (Intel Xeon).", "Its runs, timed or not, include those on the perfect crystal, and the semilocal search for the defect's structures."]}}